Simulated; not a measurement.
{"formula": "NdGeBO5", "space_group": "P2_1/c", "property": "dielectric response", "method": {"name": "r²SCAN perturbation theory, at 0 K", "program": "our DFT code", "known_error": "In our tests against measurements, in r²SCAN, electronic permittivities of main-group and closed-shell compounds were typically 4% too high (65 crystals), and static ones under 20 were 4% off (85, mostly measured at room temperature); in oxides with 4f in the core, three electronic ones were within 7% and four static ones under 30 were 1 to 22% off."}, "notes": ["The indices and the reflectance, at normal incidence, hold well below the gap and above the vibrations, and the polarisability is by Clausius and Mossotti's relation. A single permittivity is a mean over directions, and the single index and the reflectance follow from the mean electronic permittivity. The principal indices are listed lowest first, and the birefringence is their spread.", "Tensors have x along a and y in the plane of a and b, and a Born tensor is that of the atom at its site's listed position, with a row for each direction of the field. An element's sites are numbered in the structure's order.", "The listed frequencies are harmonic, at Γ and transverse, with each degenerate set given once. Stability away from Γ wasn't calculated.", "The remaining notes are on the crystal's structure and ground state.", "Nd is calculated as trivalent, with its 4f electrons held in the core, so their moment and levels are left out. Its PAW file is pslibrary's, regenerated with an added f projector that was set by agreement with VASP.", "The gap in r²SCAN is usually too narrow, but the 4f levels that are left out, above all Pr's and Tb's, can really lie inside a wide gap, and make the real one narrower still."], "values": {"static_permittivity": 9.84, "electronic_permittivity": 3.37, "ionic_permittivity": 6.47, "refractive_index": 1.84, "principal_refractive_indices": [1.829, 1.829, 1.851], "birefringence": 0.022, "reflectance_below_the_gap": 0.087, "electronic_polarisability_Å3_per_formula_unit": 10.0, "static_permittivity_tensor": [[9.62, 0, -0.67], [0, 9.99, 0], [-0.67, 0, 9.9]], "electronic_permittivity_tensor": [[3.35, 0, -0.01], [0, 3.34, 0], [-0.01, 0, 3.42]], "born_charges_e": [{"site": "Nd", "mean": 3.94, "tensor": [[4.22, 0.12, -0.09], [-0.2, 3.84, 0.01], [-0.13, 0.1, 3.76]]}, {"site": "Ge", "mean": 3.47, "tensor": [[3.14, 0.18, 0.05], [0.01, 3.4, 0.11], [-0.01, 0.15, 3.87]]}, {"site": "B", "mean": 2.57, "tensor": [[2.52, 0.17, 0.01], [0.14, 2.72, -0.09], [0.32, -0.16, 2.46]]}, {"site": "O1", "mean": -1.99, "tensor": [[-1.97, -0.51, -0.31], [-0.57, -1.75, 0.05], [-0.29, 0.1, -2.24]]}, {"site": "O2", "mean": -2.02, "tensor": [[-2.55, 0.04, -0.36], [0.07, -1.97, -0.28], [-0.37, -0.33, -1.56]]}, {"site": "O3", "mean": -2.03, "tensor": [[-1.99, -0.05, -0.1], [-0.04, -1.82, -0.23], [-0.05, -0.1, -2.29]]}, {"site": "O4", "mean": -1.97, "tensor": [[-1.64, 0.24, 0.39], [0.23, -2.68, 0.44], [0.35, 0.41, -1.6]]}, {"site": "O5", "mean": -1.96, "tensor": [[-1.72, 0.3, 0.4], [0.39, -1.74, 0.49], [0.17, 0.51, -2.41]]}], "infrared_active_frequencies_cm-1": [116, 120, 130, 146, 153, 171, 189, 197, 201, 209, 214, 230, 250, 264, 266, 294, 305, 311, 341, 370, 391, 412, 420, 467, 495, 495, 557, 559, 564, 656, 676, 690, 718, 745, 749, 761, 766, 781, 784, 913, 941, 960, 983, 1107, 1112], "permittivity_that_each_adds": [0.07, 0.17, 0.11, 0.23, 0.21, 0.01, 0.22, 0.8, 0.25, 0.45, 0.35, 0.01, 0.78, 0.0, 0.01, 0.44, 0.1, 0.03, 0.3, 0.1, 0.05, 0.22, 0.2, 0.26, 0.04, 0.02, 0.02, 0.0, 0.01, 0.05, 0.08, 0.02, 0.19, 0.03, 0.05, 0.02, 0.01, 0.12, 0.07, 0.06, 0.04, 0.1, 0.01, 0.0, 0.17], "other_optical_frequencies_cm-1": [87, 100, 114, 125, 132, 136, 149, 152, 164, 175, 201, 214, 222, 229, 243, 247, 267, 273, 288, 322, 323, 332, 389, 398, 414, 423, 435, 438, 505, 522, 558, 570, 658, 662, 732, 745, 757, 763, 776, 789, 832, 843, 876, 907, 919, 948, 1109, 1112], "highest_polar_longitudinal_frequency_cm-1": 1208}, "structure": {"cell": {"a": 4.974, "b": 7.616, "c": 10.059, "beta": 91.95}, "sites": [["Nd", "4e", 0.0057, 0.1085, 0.18], ["Ge", "4e", 0.4728, 0.7342, 0.5757], ["B", "4e", 0.4553, 0.0963, 0.6689], ["O", "4e", 0.2239, 0.5892, 0.528], ["O", "4e", 0.266, 0.6048, 0.8113], ["O", "4e", 0.2985, 0.1596, 0.7963], ["O", "4e", 0.3323, 0.5794, 0.1495], ["O", "4e", 0.3386, 0.2142, 0.5637]], "relaxed_in": "r²SCAN", "starting_structure": "a measured one from the Crystallography Open Database"}, "ground_state": {"method": "r²SCAN", "program": "our DFT code", "energy_above_hull_meV_per_atom": 2, "magnetic_order_without_4f_moments": "none"}, "notes_on_the_results": {"notes": ["Of the 6.47 that the ions add to the mean permittivity, 0.80 comes from the vibration at 197 cm⁻¹ (kinetic energy 54% O, 31% Nd and 14% Ge) and 0.78 from that at 250 cm⁻¹ (78% O and 16% Ge). The lowest vibration that adds 0.1 or more is at 120 cm⁻¹ (84% Nd and 15% O), and adds 0.17. The polar vibrations' mean frequency, weighted by what each adds and taken over inverse squares, is 234 cm⁻¹.", "The lowest optical vibration's kinetic energy is 73% Nd, 14% O and 10% Ge, and the highest one's 73% B and 27% O.", "The structure's symmetry forbids piezoelectricity."]}, "run_times": {"this_property": ["Our DFT code, r²SCAN DFPT Γ-point phonons, permittivity and Born charges with their ground state (32 atoms, 30 k-points, 48-point k-mesh for the field's response in a reduced basis): 24 min on 16 vCPUs (Intel Xeon)."]}}